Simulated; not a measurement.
{"formula": "CsIrZnH6", "space_group": "P312", "property": "effective masses", "method": {"name": "r²SCAN without spin–orbit coupling or phonons, as the bare bands' conductivity masses, averaged over each edge's carriers at 300 K", "program": "The DFT code and BoltzTraP2 26.3.1", "known_error": "We have no test on the edges of a gap that may lie between d levels, whose masses depend strongly on the functional."}, "notes": ["A carrier's mass is the harmonic mean over directions.", "The distance to the next band is the least at one k-point, among the states within 0.1 eV of the edge.", "Spin–orbit coupling on its heavy atoms can change the masses markedly.", "Coordinates of k are in the reciprocal axes of the conventional cell.", "The remaining notes are on the crystal's structure and ground state.", "The gap in r²SCAN is typically 20 to 30% too narrow, by our tests.", "With spin–orbit coupling a gap in r²SCAN is usually too narrow, so it needn't be nearer the real one than the gap without."], "caution": "Some of these results are doubtful; see the notes after them.", "structure": {"cell": {"a": 4.621, "c": 6.574}, "sites": [["Cs", "1a", 0, 0, 0], ["Ir", "1d", "1/3", "2/3", 0.5], ["Zn", "1f", "2/3", "1/3", 0.5], ["H", "6l", 0.0505, 0.3732, 0.3488]], "relaxed_in": "r²SCAN", "starting_structure": "a calculated one from the Alexandria database"}, "values": {"electron_mass_mₑ": 1.2, "electron_masses_by_direction_mₑ": {"in the ab plane": 1.1, "along c": 1.5}, "electron_density_of_states_mass_mₑ": 3.4, "effective_density_of_conduction_states_at_300_K_per_cm3": 1.6e+20, "conduction_bottom_at": "near k = (0.33, 0.33, 0.21)", "distance_to_the_next_conduction_band_eV": 1.6, "hole_mass_mₑ": 1.5, "hole_masses_by_direction_mₑ": {"in the ab plane": 1.2, "along c": 3.3}, "hole_density_of_states_mass_mₑ": 2.1, "effective_density_of_valence_states_at_300_K_per_cm3": 7.7e+19, "valence_top_at": "near k = (0, 0, 0.3)", "distance_to_the_next_valence_band_eV": 0.0}, "ground_state": {"method": "r²SCAN", "program": "dft", "energy_above_hull_meV_per_atom": 0, "magnetic_order": "none"}, "notes_on_the_results": {"notes": ["HSE06 puts the conduction bottom at L, so the electrons' masses may differ from these."]}, "run_times": {"this_property": ["r²SCAN single point with band energies, 3 runs (9 atoms, 81 k-points): from 9 s (bands at 2 k-points) to 14 s (bands at 54 k-points) on 4 vCPUs (Intel Xeon), summing to 33 s.", "r²SCAN single point with band energies, 4 runs (9 atoms, 81 k-points): from 5 s to 8 s (both of those: bands at 320 k-points) on 16 vCPUs, summing to 27 s.", "BoltzTraP2, band interpolation and Boltzmann transport (9 atoms, 3 bands, 526 irreducible k-points): 30 s on 4 vCPUs (AMD EPYC).", "Together these used 11 vCPU-minutes."]}}